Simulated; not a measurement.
{"formula": "RbKNa2Li12Si4O16", "space_group": "I4/m", "property": "effective masses", "method": {"name": "r²SCAN without spin–orbit coupling or phonons, as the bare bands' conductivity masses, averaged over each edge's carriers at 300 K", "program": "The DFT code and BoltzTraP2 26.3.1", "known_error": "We have no test on bands as narrow as its holes', whose masses depend strongly on the functional, and whose real carriers often hop as small polarons, while in our tests the electrons' masses of 12 semiconductors were 8% off HSE06's."}, "notes": ["A carrier's mass is the harmonic mean over directions.", "The distance to the next band is the least at one k-point, among the states within 0.1 eV of the edge.", "Coordinates of k are in the reciprocal axes of the conventional cell.", "The remaining notes are on the crystal's structure and ground state.", "The gap in r²SCAN is typically 20 to 30% too narrow, by our tests."], "values": {"electron_mass_mₑ": 0.55, "electron_masses_by_direction_mₑ": {"in the ab plane": 0.54, "along c": 0.57}, "electron_density_of_states_mass_mₑ": 0.54, "effective_density_of_conduction_states_at_300_K_per_cm3": 1e+19, "conduction_bottom_at": "Γ", "distance_to_the_next_conduction_band_eV": 1.16, "hole_mass_mₑ": 4.6, "hole_masses_by_direction_mₑ": {"in the ab plane": 4.6, "along c": 4.6}, "hole_density_of_states_mass_mₑ": 5.8, "effective_density_of_valence_states_at_300_K_per_cm3": 3.5e+20, "valence_top_at": "near k = (0, 0, 0.33)", "distance_to_the_next_valence_band_eV": 0.02}, "structure": {"cell": {"a": 10.96, "c": 6.287}, "sites": [["Rb", "2a", 0, 0, 0], ["K", "2b", 0, 0, 0.5], ["Na", "4d", 0, 0.5, 0.25], ["Li", "8h", 0.0744, 0.2879, 0], ["Li", "16i", 0.11, 0.7614, 0.2564], ["Si", "8h", 0.2165, 0.577, 0], ["O", "8h", 0.1015, 0.6715, 0], ["O", "8h", 0.1626, 0.4368, 0], ["O", "16i", 0.0905, 0.202, 0.2822]], "relaxed_in": "r²SCAN", "starting_structure": "a calculated one from the Open Quantum Materials Database"}, "ground_state": {"method": "r²SCAN", "program": "dft", "energy_above_hull_meV_per_atom": 0, "magnetic_order": "none"}, "run_times": {"this_property": ["r²SCAN single point with band energies, 5 runs (36 atoms, 32 k-points): from 12 s (bands at 157 k-points) to 69 s (bands at 320 k-points) on 16 vCPUs, summing to 2.8 min.", "BoltzTraP2, band interpolation and Boltzmann transport (36 atoms, 9 bands, 337 irreducible k-points): 4 s on 4 vCPUs (AMD EPYC).", "Together these used 45 vCPU-minutes."]}}